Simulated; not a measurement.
{"formula": "InAs", "space_group": "F-43m", "property": "quasiparticle band gap", "method": {"name": "G₀W₀ from HSE06, without phonons or spin–orbit coupling", "program": "dft", "known_error": "In our tests on six crystals whose gaps in r²SCAN are too narrow to start from, G₀W₀ from HSE06 without spin–orbit coupling was 0.1 to 0.5 eV wider than the measured gap."}, "notes": ["Spin–orbit coupling on In can narrow the gap by tenths of an eV or more where its p or d states form a band edge, above all a degenerate one.", "The DFT code gives the quasiparticle levels, and our own scripts extrapolate them in plane waves and k-points and interpolate them onto a denser mesh of k-points."], "values": {"band_gap_eV": 0.51, "gap_type": "direct", "valence_top_at": "Γ", "conduction_bottom_at": "Γ", "least_direct_gap_eV": 0.51, "numerical_error_eV": 0.06, "quasiparticle_weight_at_valence_top": 0.75, "quasiparticle_weight_at_conduction_bottom": 0.77, "gap_between_the_same_states_in_HSE06_eV": 0.43, "gap_between_the_same_states_with_bare_exchange_eV": 4.7, "band_gap_with_spin_orbit_eV": null}, "measured": ["The measured band gap is 0.417 eV, at 2 K, by photoluminescence, on a single crystal, taken here to be of the form with space group F-43m (Carré et al., arXiv:2010.15449, 2020).", "A measured gap includes the effects of vibrations and of spin–orbit coupling, which usually narrow it, and an optical one is lower again by the exciton's binding. Where the gap is indirect, a value that isn't said to be direct or indirect may be the lowest direct gap.", "Measured: band gap 0.36 eV (zincblende, 298 K).", "Measured: band gap 0.36 eV (sphalerite, at Γ).", "Measured: band gap 0.35 eV (298 K).", "Measured: band gap 0.42 eV (zinc blende)."], "structure": {"cell": {"a": 6.083}, "sites": [["In", "4a", 0, 0, 0], ["As", "4c", 0.25, 0.25, 0.25]], "relaxed_in": "r²SCAN+rVV10", "starting_structure": "a measured one from the Crystallography Open Database"}, "ground_state": {"method": "r²SCAN+rVV10", "program": "dft", "energy_above_hull_meV_per_atom": 0, "band_gap_eV": 0.13, "magnetic_order": "none"}, "notes_on_the_results": {"notes": ["On 343 k-points, with the screening and the empty bands cut off at 100 eV, G₀W₀'s gap is an unconverged 0.55 eV. Extrapolating the mesh, from 125 and 343 points, changes that by +0.01 eV. Extrapolating the basis, by runs with harder PAW files and cutoffs of up to 600 eV on a coarser mesh, changes it by −0.05 eV. The numerical error is about ±0.06 eV, mostly from the basis.", "The gap with spin–orbit coupling isn't given as a value. The coupling leaves r²SCAN with little or no gap. Adding its shifts all the same would leave 0.41 eV, which may be far out."]}, "run_times": {"this_property": ["G₀W₀@HSE06 quasiparticle energies with their ground state, 3 runs (2 atoms, 142 bands, 100 eV screening cutoff): from 24 s (2×2×2 k-mesh) to 9.2 min (7×7×7 k-mesh) on 4 vCPUs (Intel Xeon), summing to 12 min.", "G₀W₀@HSE06 quasiparticle energies with their ground state, 3 runs (2 atoms, 2×2×2 k-mesh): from 72 s (554 bands, 260 eV screening cutoff) to 4.1 min (1,896 bands, 600 eV screening cutoff) on 16 vCPUs (Intel Xeon), summing to 6.6 min.", "r²SCAN+rVV10 single point with band energies, 2 runs (2 atoms, 7×7×7 k-mesh): 3 s (bands at 1 k-point) and 7 s (bands at 19 k-points) on 4 vCPUs.", "r²SCAN single point, 2 runs (2 atoms): 3 s (6×6×6 k-mesh) and 4 s (9×9×9 k-mesh) on 4 vCPUs (Intel Xeon).", "r²SCAN single point with band energies, 4 runs (2 atoms, 7×7×7 k-mesh): from 2 s (bands at 1 k-point) to 7 s (bands at 83 k-points) on 4 vCPUs (Intel Xeon), summing to 16 s.", "r²SCAN+SOC single point with band energies (2 atoms, 7×7×7 k-mesh, with a search for the band edges): 33 s on 4 vCPUs (Intel Xeon).", "Together these used 2.7 vCPU-hours."]}}